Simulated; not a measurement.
{"formula": "TaPd8Zn2", "space_group": "C2/m", "property": "Bader charges", "method": {"name": "r²SCAN, with Bader's analysis of the density", "program": "our DFT code", "known_error": "In our tests on over 100 crystals, our DFT code's and VASP's mean charges of an element differed by 0.01 e in the median, and by about 0.3 e at most, in perchlorates, where our DFT code's match a calculation with all the electrons."}, "notes": ["Sites are numbered by element in the order of the structure's list, and are given only where an element's atoms differ by 0.05 e or more.", "A Bader charge is not an oxidation state: in a salt it's usually smaller, and in an alloy it also counts how the atoms share the space.", "Our own script averages the atoms' charges, and gives any maximum of the density on a bond between two like atoms of a non-metal or metalloid to those atoms.", "Electrons between the atoms, as in an electride, count as an atom's unless the density has a maximum there.", "The values leave out spin–orbit coupling."], "structure": {"cell": {"a": 13.853, "b": 3.984, "c": 6.189, "beta": 107.77}, "sites": [["Ta", "2a", 0, 0, 0], ["Pd", "4i", 0.0989, 0, 0.4559], ["Pd", "4i", 0.1804, 0, 0.9238], ["Pd", "4i", 0.3596, 0, 0.8088], ["Pd", "4i", 0.4571, 0, 0.27], ["Zn", "4i", 0.2792, 0, 0.355]], "relaxed_in": "r²SCAN", "starting_structure": "a calculated one from the Alexandria database"}, "values": {"mean_charges_e": {"Ta": 1.66, "Pd": -0.33, "Zn": 0.5}, "charges_of_unlike_sites_e": {"Pd1": -0.33, "Pd2": -0.31, "Pd3": -0.38, "Pd4": -0.31}, "mean_basin_volumes_Å3": {"Ta": 12.7, "Pd": 15.9, "Zn": 11.5}}, "ground_state": {"method": "r²SCAN", "program": "our DFT code", "energy_above_hull_meV_per_atom": 65, "magnetic_order": "none"}, "run_times": {"this_property": ["Our DFT code, r²SCAN single point with Bader charges (11 atoms, 600 k-points): 18 s on 16 vCPUs (AMD EPYC)."]}}